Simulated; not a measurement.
{"step": "SiHCl3* → SiHCl2* + Cl*", "covered_by": "Si*, 12 in the cell, or 7.6 a nm²", "face": "IrSi(011)", "about": "Part of a network of reactions for the thermal atomic layer deposition of IrSi on itself. The slab was cut from the crystal at rev-vdW-DF2's lattice (a = 5.556, b = 3.295, c = 6.265 Å), and is 7.4 Å thick, with its lowest 50% of atoms held and Si outermost. In rev-vdW-DF2 it had the lowest surface energy, by only 1 to 3%, of 38 endings of 9 low-index faces that aren't polar, each in its smallest cell, at chemical potentials midway between those of the film's equilibria with its two neighbouring solids. In rev-vdW-DF2's tests of this slab with Cl, CO and an adatom, a finer k-mesh than the energies' moved an energy of adsorption by up to 0.03 eV (1.6%), and more held layers by 0.07 eV (4.1%), where the percentages are of those energies' mean size.", "method": "Plane-wave PAW DFT in our DFT code. rev-vdW-DF2 made the structures and vibrations, from starts that learned potentials proposed, and r²SCAN+rVV10, optB88-vdW and RPBE are single points on those structures. optB88-vdW is close kin to rev-vdW-DF2, so their agreement shows little. RPBE has no dispersion, so it binds large fragments too weakly, to the slab and to each other. A star marks what is adsorbed. Energies are electronic, with no zero-point energy unless they say so. PET-MAD ran with D3 dispersion. The slab is Ir48Si48, with its lowest 48 atoms held, in a cell of 1.57 nm² by 27.5 Å, with a dipole correction. Its k-mesh is 2×2 shifted for structures and 2×2 shifted for energies, which are extrapolated from a Gaussian smearing of 0.2 eV. Each energy had a search for lower electronic states. rev-vdW-DF2's also tested for a magnet, and the other methods have spin only where it found one. In a bond or a structure the slab's atoms are marked (s) and the layer's (l), and z is from the slab's highest atom under the layer alone. Atoms count as bonded within 1.22 times the sum of their covalent radii plus 0.1 Å, and hollows of different stacking aren't told apart. Wavenumbers are with the slab held still, so by the reduced mass the stretch of a bond to one of its atoms is too low, by up to about half where that atom is much the lighter. The layer is held still too, so the stretch of a heavy atom's bond to one of its light atoms can be several times too low. The layer serves as the surface. Its atoms stay near their places in the lowest arrangement found in which all touch the slab, and none of the slab's moves by over about 1.8 Å. Each energy is taken against that layer alone. Whatever the equation names is added to the whole layer. Whether such a layer would form, or last at a process's temperature, isn't tested here. Each reactant and product is at its lowest found, in a cell of its own with the whole layer. But SiHCl3* was sought by landing the free molecule, so a lower form may lie behind a barrier. A path may pass through such a form, and the values still count from the given one.", "the_layer_alone_in_rev-vdW-DF2": {"copies_by_their_bonds": {"Si to 2 Ir and 1 Si": 8, "Si to 2 Ir": 4}, "contacts_of_bonding_length_between_copies": {"Si–Si": 12}}, "search": "The learned potential PET-MAD began 18 scans and 40 guesses with the bonds half made, and refined the lowest. DFT tried 2 of its lowest paths, and a lower one may exist. Moves between sites are taken to be faster than the step.", "known_errors": ["Against 15 barriers of small molecules on Ru, Rh, Ir and NiAl, derived from measurements (three are those of functionals that match molecular beams, one of them RPBE), the mean absolute error was 0.41 eV (46% of the mean size) in rev-vdW-DF2, 0.50 (55%) in r²SCAN+rVV10, 0.35 (39%) in optB88-vdW and 0.16 (18%) in RPBE. On average rev-vdW-DF2 put the 7 from the gas 0.56 eV (77%) too low, the 5 splittings on the surface 0.29 eV (31%) too low and the 3 recombinations 0.28 eV (22%) too high. In rev-vdW-DF2, 29 differences between them of over 0.2 eV (0.87 on average) were 58% off, and 86% had the right sign. So rev-vdW-DF2 missed our pass mark (0.2 eV and 25%, with differences under 50% off and 85% right in sign). RPBE met it. Trends between faces are barely tested. No measured case had a halogen, a precursor or a large ligand, or was on Mo or a silicide.", "That check is of clean faces. Among spectators only two values were checked, water's binding among O on Ru and CO's barrier to burning among O on Rh (with 0.44 of a layer, against the measured 0.5), and the mean absolute error was 0.18 eV (20% of the mean size) in rev-vdW-DF2, 0.33 (37%) in r²SCAN+rVV10, 0.18 (21%) in optB88-vdW and 0.27 (30%) in RPBE. These are too few for a pass.", "A lower arrangement may exist. A fragment that is no step's reactant has seldom had such a start.", "Of 161 random states and tops on covered faces, a search twice as long from another seed found one lower by over 0.1 eV for 29 (18%), by 1.12 eV at most, and only a higher one for 25. It found one for 1 of the 2 that had none.", "In 14 random cases with no spin in the narrower cells, VASP's r²SCAN+rVV10 gave the saddles' heights over their two ends within 0.008 eV of this program's on average (1.0% of their mean size), and 0.04 eV at worst."], "outcome": "The top is a saddle that was converged on DFT's forces, with a negative curvature along its mode. DFT relaxations from its two sides gave the structures before and after it. Those could stop at 0.05 eV/Å, so either may be a shelf and no true minimum. The saddle's mode hardly changes the reacting Si–Cl distance, so it's mainly another motion, such as a turn, a slide or an approach to the slab.", "top_above_the_reactants_eV": {"covered": {"rev-vdW-DF2": 0.37, "r²SCAN+rVV10": 0.4, "optB88-vdW": 0.4, "RPBE": 0.53, "range": "0.16 eV, 38% of their mean size (0.03 eV without RPBE)"}}, "top_above_the_free_molecule_eV": {"covered": {"rev-vdW-DF2": -0.09, "r²SCAN+rVV10": -0.07, "optB88-vdW": -0.15, "RPBE": 0.8, "range": "0.95 eV, 342% of their mean size (0.08 eV without RPBE)", "signs": "differ, but only by RPBE's"}}, "top_above_the_products_eV": {"covered": {"rev-vdW-DF2": 1.35, "r²SCAN+rVV10": 1.6, "optB88-vdW": 1.42, "RPBE": 1.37, "range": "0.25 eV, 17% of their mean size (0.25 eV without RPBE)"}}, "reaction_energy_eV": {"covered": {"rev-vdW-DF2": -0.98, "r²SCAN+rVV10": -1.2, "optB88-vdW": -1.02, "RPBE": -0.84, "range": "0.36 eV, 36% of their mean size (0.22 eV without RPBE)", "signs": "agree"}, "clean": {"rev-vdW-DF2": -1.78, "r²SCAN+rVV10": -2.07, "optB88-vdW": -1.59, "RPBE": -1.5}}, "rates": {"about": "By transition-state theory, at kT/h over the highest in free energy of the top and the two sides, with no tunnelling, diffusion or count of equivalent paths. Where two fragments meet, a constant is per site, and is to be multiplied by both coverages. The adsorbate's atoms vibrate harmonically on a rigid slab, with imaginary modes and those under 50 cm⁻¹ raised to that, which understates the entropy of what is loosely bound. They leave out the layer's own vibrations and the entropy of its arrangements.", "°C": [200, 300, 400], "forward": {"rev-vdW-DF2_zero_point_change_to_the_top_eV": -0.01, "rev-vdW-DF2_prefactor_over_the_top_at_300_°C_per_s": "1.2e+12", "log10_rate_constant_per_s": {"rev-vdW-DF2": [8.3, 8.9, 9.4], "r²SCAN+rVV10": [7.9, 8.6, 9.2], "optB88-vdW": [7.9, 8.7, 9.2], "RPBE": [6.5, 7.5, 8.2], "range": [1.8, 1.4, 1.2], "range_without_RPBE": [0.4, 0.3, 0.2]}}, "backward": {"rev-vdW-DF2_zero_point_change_to_the_top_eV": 0.0, "rev-vdW-DF2_prefactor_over_the_top_at_300_°C_per_s": "4.1e+12", "log10_rate_constant_per_s": {"rev-vdW-DF2": [-1.8, 0.7, 2.5], "r²SCAN+rVV10": [-4.4, -1.5, 0.6], "optB88-vdW": [-2.6, 0.1, 1.9], "RPBE": [-2.1, 0.5, 2.3], "range": [2.6, 2.2, 1.9], "range_without_RPBE": [2.6, 2.2, 1.9]}}, "from_the_gas": {"about": "Of an ideal gas that is trapped at every collision, and then either leaves or takes this step, on 15 sites a nm².", "collisions_per_site_and_s_at_10_Pa": [6900.0, 6300.0, 5800.0], "log10_chance_per_collision": {"rev-vdW-DF2": [-3.4, -3.3, -3.3], "r²SCAN+rVV10": [-3.5, -3.5, -3.4], "optB88-vdW": [-2.8, -2.8, -2.8], "RPBE": [-12.8, -11.1, -9.9], "range": [10.0, 8.3, 7.1], "range_without_RPBE": [0.7, 0.7, 0.6]}}}, "in_rev-vdW-DF2": {"apart": {"SiHCl3*": "no bond to the slab", "Cl*": "Cl to 1 Si", "SiHCl2*": "Si to 1 Si"}, "along_the_path": {"before": {"eV_against_the_top_on_the_structures_mesh": -0.33, "parting_Si2–Cl4_Å": 2.04, "bonded": "no bond to the slab"}, "top": {"eV_against_the_top_on_the_structures_mesh": 0.0, "parting_Si2–Cl4_Å": 2.11, "bonded": "Si to 1 Si"}, "after": {"eV_against_the_top_on_the_structures_mesh": -1.04, "parting_Si2–Cl4_Å": 3.23, "bonded": "Si to 1 Si; Cl to 1 Si"}}, "at_the_top": {"bonds_to_the_slab_Å": {"Si2–Si(l)": [2.8]}, "own_bonds_Å": {"Cl1–Si2": 2.12, "Si2–H3": 1.48, "Si2–Cl4": 2.11, "Si2–Cl5": 2.1}, "bader_charge_e": -0.26, "bader_charges_e": {"Cl1": -0.74, "Si2": 2.58, "H3": -0.62, "Cl4": -0.73, "Cl5": -0.74}, "work_function_eV": {"the_layer_alone": 4.72, "with_it": 5.05}, "wavenumbers_cm-1": "83i 19 34 35 68 97 137 140 159 362 493 509 826 866 2182", "structure_Å": "Cl1 0.00 0.00 3.21; Si2 0.43 -1.97 3.85; H3 0.38 -1.70 5.31; Cl4 2.38 -2.80 3.81; Cl5 -1.20 -3.28 3.70; Si(l) 0.69 -2.45 1.10"}}, "notes": ["SiHCl3* is taken as it lands from the gas, with no full bond from its Si to the slab. A form with one may be much lower, and may be the one in which it lands on another face.", "The clean face's top is no saddle.", "In RPBE the reactant lies above the free molecule at this structure, so barriers and rates from that state mean little there."], "doubts": ["Some of these results are doubtful; see the notes after them."], "notes_on_the_results": {"doubts": ["Cl* moves an atom of the slab or the layer by 0.82 Å, so it doesn't simply lie on the face as that was cut.", "SiHCl2* has a pose 1.02 eV lower in rev-vdW-DF2 that counts as broken, though its Cl–Si distance is only 2.89 Å, so its energy depends on where a bond is taken to end.", "In rev-vdW-DF2 2 of 4 starts of SiHCl2* didn't stay as they were. The lowest of those became SiHCl* + Cl*, 1.02 eV below the given state, which may be short-lived.", "In rev-vdW-DF2 4 of 5 starts of SiHCl2* on the clean face didn't stay as they were. The lowest of those became SiHCl* + Cl*, 0.48 eV below the given state, which may be short-lived."]}, "run_times": ["a search for a fragment's layers with the learned potential PET-MAD (132 atoms): 5,184 s on 16 vCPUs (AMD EPYC).", "anneals by molecular dynamics, and relaxations with a learned potential, and not DFT (108 atoms): 85 s on one shared H100.", "relaxations with a learned potential, and not DFT (108 atoms): 2 s on one shared H100.", "rev-vdW-DF2 relaxation of a slab in our DFT code, 4 runs (108 atoms): 117 to 162 s each on 16 vCPUs (AMD EPYC).", "rev-vdW-DF2 single point on a slab in our DFT code, with a search for lower electronic states, 4 runs (108 to 113 atoms): 28 to 1,047 s each on 16 vCPUs (AMD EPYC, Intel Xeon).", "a search for a fragment's poses with the learned potential PET-MAD (113 atoms): 627 s on 16 vCPUs (AMD EPYC).", "a search for a step's saddles with the learned potential PET-MAD (113 atoms): 2,224 s on 16 vCPUs (Intel Xeon).", "rev-vdW-DF2 search for a saddle and its ends in our DFT code, with the learned potential PET-MAD choosing the steps (113 atoms): 4,481 s on 16 vCPUs (Intel Xeon).", "r²SCAN+rVV10 single point on a slab in our DFT code, with a search for lower electronic states, 2 runs (108 to 113 atoms): 169 to 204 s each on 16 vCPUs (AMD EPYC).", "optB88-vdW single point on a slab in our DFT code, with a search for lower electronic states, 2 runs (108 to 113 atoms): 46 to 82 s each on 16 vCPUs (AMD EPYC, Intel Xeon).", "RPBE single point on a slab in our DFT code, with a search for lower electronic states, 2 runs (108 to 113 atoms): 29 to 38 s each on 16 vCPUs (AMD EPYC).", "rev-vdW-DF2 force constants of an adsorbate by finite differences in our DFT code (113 atoms): 735 s on 16 vCPUs (AMD EPYC)."]}